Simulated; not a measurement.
{"molecule": "SbH2(SMe)", "what": "The cross section and rate for the ionisation of dihydrido(methanethiolato)antimony by electrons, with its polarisability, in the gas", "formula": "CH5SSb", "ligands": {"SMe": "methanethiolato"}, "about": "Each species is calculated as one molecule in vacuum, in its lowest form found. Molecules are chosen to fill series, and some have never been made.", "series": ["The ions of MH2(SMe), in the gas", "The ions of Sb(SMe)X2, in the gas", "The ions of SbH2X, in the gas", "The ions of SbH₃₋ₙ(SMe)ₙ, in the gas"], "method": {"structure": "The lowest form found of the neutral, a singlet, from starts that the learned potential OrbMol-v2 proposed. It was relaxed in ωB97X-D3(BJ), in PySCF.", "cross_section": "The binary-encounter-Bethe (BEB) model of Kim and Rudd (Phys. Rev. A 50, 3954), a formula with no fitted constant, on the binding and kinetic energies of Hartree–Fock orbitals from PySCF 2.15.1. Those are in def2-TZVP. The level with the largest share (95%) of the orbital that ωB97X-D3(BJ)'s ion lacks is moved to ωB97M-V's vertical ionisation energy, as is any that lies above that, and the others keep Hartree–Fock's energies, which are often too deep. The rates depend strongly on those levels, so they're rougher than the peak. It's the total over all the ions that a collision gives, but leaves out excitation followed by autoionisation. Orbitals of like energies are listed together. Atoms beyond Ne have that basis uncontracted, and SBKJC core potentials, after Huo and Kim (Chem. Phys. Lett. 319, 576). Ionisation from those cores is left out.", "on_G₀W₀'s_levels": "The same sum, on ωB97X-D3(BJ)'s orbitals in that basis, with their binding energies from PySCF's G₀W₀ (density-fitted, by analytic continuation), and with no level moved. Each estimates a band of the photoelectron spectrum, without spin–orbit coupling, though beyond about 20 eV a real band often breaks up into satellites. Levels that DFT puts deeper than 40 eV only keep DFT's energies, and are marked so. A level's make-up is Löwdin's, in the free atoms' orbitals.", "dipole_and_polarisability": "ωB97M-V without its VV10 term, in PySCF, with all electrons in x2c-TZVPPall and diffuse functions. The polarisability is the electronic part alone, from the dipole in small static fields."}, "checks_against_measurements": ["On 13 measured peak cross sections of main-group molecules (etchants, CO2 and halides of Si, Ga, Ge and Sn), BEB on Hartree–Fock's levels is off by a mean of 1.54 Å² (20.6%), and it misses the limits that were set beforehand (20% in values, 50% in their differences, and 85% of those with the right sign). Its mean signed error is -9.8%, and its largest is 3.71 Å². Its differences between related molecules are 38% off, and 10 of the 11 that are clearly not zero have the right sign. On those 13, BEB on G₀W₀'s levels is off by 22.7%, and misses the limits too. On 7 more (alcohols, oxides of nitrogen and C2H2), which are too few to judge, the two are off by 12.5% and 20.6%, or 16.1% and 19.5% with a rough value for SiMe4.", "The rates, and the cross sections away from the peak, aren't checked.", "On 240 measured photoelectron bands up to 20 eV, of 50 small closed-shell molecules with no metal (matched in order), G₀W₀ is off by a mean of 0.24 eV (1.6%) and at most 1.0 eV, which passes the limit of 3% that was set beforehand. On 58 measured first bands of closed shells, many with heavy atoms, G₀W₀ is off by a mean of 0.15 eV (1.3%) and at most 0.5 eV, which passes the limit of 3% that was set beforehand. Radicals' aren't checked.", "On 16 measured polarisabilities (of hydrides, halides, three metallocenes and OsO4), ωB97M-V is off by a mean of 0.31 Å³ (3.6%), which passes the limit of 6% that was set beforehand, as do its trends. It had no case like this one, so this counts as unchecked."], "vertical_ionisation_energy_eV": {"ωB97M-V": 8.93, "PBE0-D3(BJ)": 8.83, "r²SCAN-D4": 8.8, "B2GP-PLYP-D3(BJ)": 8.89, "CCSD(T)": 8.99}, "Hartree–Fock_orbitals_[binding_eV,kinetic_eV,electrons]": [[9.6, 19.6, 2, "moved to the ionisation energy"], [9.7, 13.1, 2], [11.2, 18.4, 2], [12.9, 13.6, 2], [13.8, 22.2, 2], [16.1, 24.8, 4], [19.7, 11.0, 2], [23.4, 21.3, 2], [28.1, 22.9, 2], [306.3, 436.0, 2]], "BEB_cross_section_Å²": {"10 eV": 0.312, "12 eV": 1.32, "15 eV": 3.17, "20 eV": 6.13, "30 eV": 9.85, "50 eV": 12.2, "70 eV": 12.2, "100 eV": 11.3, "200 eV": 8.38, "500 eV": 4.66, "1000 eV": 2.76}, "its_peak": {"eV": 60, "Å²": 12.3}, "BEB_rate_coefficient_for_Maxwellian_electrons_m³_per_s": {"kT = 2 eV": {"value": 6.3e-16, "with_the_methods'_highest_and_lowest_ionisation_energies": [6.1e-16, 6.6e-16]}, "kT = 3 eV": {"value": 4.3e-15, "with_the_methods'_highest_and_lowest_ionisation_energies": [4.2e-15, 4.4e-15]}, "kT = 5 eV": {"value": 2.3e-14, "with_the_methods'_highest_and_lowest_ionisation_energies": [2.3e-14, 2.4e-14]}, "kT = 10 eV": {"value": 1e-13, "with_the_methods'_highest_and_lowest_ionisation_energies": [1e-13, 1.1e-13]}}, "on_G₀W₀'s_levels": {"G₀W₀_levels_[binding_eV,kinetic_eV,electrons,make-up]": [[9.1, 19.9, 2, "86% S 3p"], [9.7, 13.9, 2, "60% Sb 5p"], [10.8, 18.8, 2, "55% S 3p"], [12.3, 13.9, 2, "53% H 1s, 39% Sb 5p"], [13.1, 22.3, 2, "40% S 3p, 29% C 2p"], [15.0, 24.8, 4, "55% C 2p, 33% H 1s"], [17.9, 12.1, 2, "42% Sb 5s, 26% H 1s"], [20.6, 22.1, 2, "24% S 3s, 22% H 1s"], [24.2, 22.1, 2, "35% S 3s, 32% C 2s"], [280.3, 435.5, 2, "99% C 1s", "DFT's"]], "BEB_cross_section_Å²": {"10 eV": 0.259, "12 eV": 1.31, "15 eV": 3.32, "20 eV": 6.58, "30 eV": 10.6, "50 eV": 13.0, "70 eV": 13.0, "100 eV": 12.0, "200 eV": 8.87, "500 eV": 4.92, "1000 eV": 2.91}, "its_peak": {"eV": 58, "Å²": 13.2}, "BEB_rate_coefficient_for_Maxwellian_electrons_m³_per_s": {"kT = 2 eV": 6.3e-16, "kT = 3 eV": 4.4e-15, "kT = 5 eV": 2.5e-14, "kT = 10 eV": 1.1e-13}, "agreement": "Its first level, at 9.13 eV, is 2% above ωB97M-V's vertical ionisation energy. Its peak is 7% above that on Hartree–Fock's levels, and its rate at kT = 3 eV is 4% above theirs."}, "in_ωB97M-V": {"dipole_moment_D": 1.31, "mean_polarisability_Å³": 11.8}, "atoms_in_ωB97X-D3(BJ)_Å": "Sb 0.000 0.000 0.000; H 0.234 -0.458 1.626; H 0.111 1.648 0.424; C 3.106 0.621 0.783; S 2.296 -0.211 -0.608; H 2.879 0.113 1.721; H 2.793 1.663 0.846; H 4.181 0.580 0.605", "run_times": ["ωB97X-D3(BJ) relaxations of a neutral species, with its vibrations, and its single points in four functionals and with spin–orbit coupling, and its ions at that structure, its Hartree–Fock orbitals and its dipole in small fields, in PySCF (8 atoms): 267 s on 4 vCPUs (AMD EPYC).", "ωB97X-D3(BJ) single points of a neutral and its cation, with the neutral's Hartree–Fock orbitals and G0W0 levels, in PySCF (8 atoms): 26 s on 4 vCPUs (Intel Xeon)."]}